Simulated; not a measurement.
{"series": "Core levels after adsorption of compounds of Mo on hydroxylated hexagonal La₂O₃(0001), with 10.0 OH per nm²", "what_changes": "the ligands", "about": "These values are gathered from the members' own records, and the series may have further members that aren't given here. A pair of members is compared in the methods that have both. The methods disagree on it if two put it in opposite orders, each by more than any stated margin, and it's otherwise too close to tell if one is within that margin. Signs are counted likewise. A percentage is null where the mean size is within the margin. Agreement between methods doesn't show that they're right.", "quantities": [{"quantity": "Mo 3d5/2 binding energy from the clean face's vacuum level, in eV", "methods_and_checks": ["Plane-wave PAW DFT in VASP 6.6.1, as the difference of total energies with and without a core hole, corrected on a surface for the hole's periodic images. Each functional takes the same structure, which r²SCAN+rVV10 in our DFT code relaxed, mostly from a learned potential's proposal. Each element's binding energies are tied to one measured line, so the functionals' agreement on their size shows little, and it's their changes between members that test them. The runs have a frozen core, and on our test molecules r²SCAN's 2p shifts of Al, Si, P and S were on average 6 to 7% larger than all-electron PySCF's, by up to 0.6 eV, and some metals' were off by as large a share or more. A small shift whose initial- and final-state parts nearly cancel can be off by a larger one. A member with unlike atoms of an element gives the sort that its note names. Unless the quantity names an element, that atom can be of another element from one member to the next, as the one that binds comes first. Outside metals each face has its own zero, its vacuum level, so a change of binding energy between faces includes that of their potentials, and spectra wouldn't show it as it stands. Members can differ in their site and coverage, and their own records have the known errors."], "members": [{"member": "MoO2Cl2", "note": "3d5/2 of Mo in MoO2Cl2, bonded to 2 O and 2 Cl, and to 2 O of the surface; its own record has a doubt; its sort is unchecked against measurements. Its energy was slow to settle, as La₂O₃'s is without a hole too. Its values, but for PBEsol's, are from a second start, which stops sooner, with less transfer of electrons, and where a transfer is real the first may be the better.", "r²SCAN": 235.96, "PBEsol": 235.44}, {"member": "MoF6", "note": "3d5/2 of Mo in MoF6, bonded to 6 F, and to O of the surface; its own record has a doubt; its sort is unchecked against measurements. Its energy was slow to settle, as La₂O₃'s is without a hole too. Its values, but for PBEsol's, are from a second start, which stops sooner, with less transfer of electrons, and where a transfer is real the first may be the better.", "r²SCAN": 237.5, "PBEsol": 236.86}], "agreement": {"margin": 0.1, "PBEsol against r²SCAN": {"on_each_member's_sign": {"agree": 2, "disagree": 0}, "on_each_pair's_order": {"agree": 1, "disagree": 0}, "mean_difference": -0.58, "mean_absolute_difference_as_percent_of_the_mean_size": 0.2, "mean_absolute_difference_in_changes_between_members_as_percent_of_their_mean_size": 7.8}}}, {"quantity": "shift of the named atom's line from the free molecule's, in eV", "methods_and_checks": ["Plane-wave PAW DFT in VASP 6.6.1, as the difference of total energies with and without a core hole, corrected on a surface for the hole's periodic images. Each functional takes the same structure, which r²SCAN+rVV10 in our DFT code relaxed, mostly from a learned potential's proposal. Each element's binding energies are tied to one measured line, so the functionals' agreement on their size shows little, and it's their changes between members that test them. The runs have a frozen core, and on our test molecules r²SCAN's 2p shifts of Al, Si, P and S were on average 6 to 7% larger than all-electron PySCF's, by up to 0.6 eV, and some metals' were off by as large a share or more. A small shift whose initial- and final-state parts nearly cancel can be off by a larger one. A member with unlike atoms of an element gives the sort that its note names. Unless the quantity names an element, that atom can be of another element from one member to the next, as the one that binds comes first. Outside metals each face has its own zero, its vacuum level, so a change of binding energy between faces includes that of their potentials, and spectra wouldn't show it as it stands. Members can differ in their site and coverage, and their own records have the known errors."], "members": [{"member": "MoO2Cl2", "note": "3d5/2 of Mo in MoO2Cl2, bonded to 2 O and 2 Cl, and to 2 O of the surface; counted from free MoO2Cl2's Mo bonded to 2 O and 2 Cl; its own record has a doubt; its sort is unchecked against measurements. Its energy was slow to settle, as La₂O₃'s is without a hole too. Its values, but for PBEsol's, are from a second start, which stops sooner, with less transfer of electrons, and where a transfer is real the first may be the better.", "r²SCAN": -3.65, "PBEsol": -3.71}, {"member": "MoF6", "note": "3d5/2 of Mo in MoF6, bonded to 6 F, and to O of the surface; counted from free MoF6's Mo bonded to 6 F; its own record has a doubt; its sort is unchecked against measurements. Its energy was slow to settle, as La₂O₃'s is without a hole too. Its values, but for PBEsol's, are from a second start, which stops sooner, with less transfer of electrons, and where a transfer is real the first may be the better.", "r²SCAN": -6.17, "PBEsol": -6.05}], "agreement": {"margin": 0.1, "PBEsol against r²SCAN": {"on_each_member's_sign": {"agree": 2, "disagree": 0}, "on_each_pair's_order": {"agree": 1, "disagree": 0}, "mean_difference": 0.03, "mean_absolute_difference_as_percent_of_the_mean_size": 1.8, "mean_absolute_difference_in_changes_between_members_as_percent_of_their_mean_size": 7.1}}}, {"quantity": "shift from the substrate's own line, of a surface atom that the species has changed, in eV", "methods_and_checks": ["Plane-wave PAW DFT in VASP 6.6.1, as the difference of total energies with and without a core hole, corrected on a surface for the hole's periodic images. Each functional takes the same structure, which r²SCAN+rVV10 in our DFT code relaxed, mostly from a learned potential's proposal. Each element's binding energies are tied to one measured line, so the functionals' agreement on their size shows little, and it's their changes between members that test them. The runs have a frozen core, and on our test molecules r²SCAN's 2p shifts of Al, Si, P and S were on average 6 to 7% larger than all-electron PySCF's, by up to 0.6 eV, and some metals' were off by as large a share or more. A small shift whose initial- and final-state parts nearly cancel can be off by a larger one. A member with unlike atoms of an element gives the sort that its note names. Unless the quantity names an element, that atom can be of another element from one member to the next, as the one that binds comes first. Outside metals each face has its own zero, its vacuum level, so a change of binding energy between faces includes that of their potentials, and spectra wouldn't show it as it stands. Members can differ in their site and coverage, and their own records have the known errors."], "members": [{"member": "MoO2Cl2", "note": "1s of surface O bonded to 3 La, and to Mo of the species; its own record has a doubt; its sort is unchecked against measurements. Its energy was slow to settle, as La₂O₃'s is without a hole too.", "r²SCAN": 1.78, "HSE06": 1.88, "PBEsol": 1.66}, {"member": "MoF6", "note": "1s of surface O bonded to 3 La, and to Mo of the species; its own record has a doubt; its sort is unchecked against measurements. Its energy was slow to settle, as La₂O₃'s is without a hole too. Its values, but for PBEsol's, are from a second start, which stops sooner, with less transfer of electrons, and where a transfer is real the first may be the better.", "r²SCAN": 3.17, "PBEsol": 2.9}], "agreement": {"margin": 0.1, "all methods": {"on_each_member's_sign": {"agree": 2, "disagree": 0}, "on_each_pair's_order": {"agree": 1, "disagree": 0}}, "PBEsol against r²SCAN": {"on_each_member's_sign": {"agree": 2, "disagree": 0}, "on_each_pair's_order": {"agree": 1, "disagree": 0}, "mean_difference": -0.195, "mean_absolute_difference_as_percent_of_the_mean_size": 7.9, "mean_absolute_difference_in_changes_between_members_as_percent_of_their_mean_size": 10.8}}}]}